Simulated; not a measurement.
{"pair": "Li–Si", "atomic_numbers": [3, 14], "series": ["Short-range repulsion between Li and another atom", "Short-range repulsion between Si and another atom"], "about": "The energy of two neutral atoms as they're pushed together, over that of the separate atoms in the same method. It sets how an ion scatters and slows in plasma etching, sputtering and implantation. Each value is that of the lowest electronic state found with the nuclei at rest. A real collision can be too fast to stay in that state, and can eject electrons, and in a solid the neighbours change the last few eV.", "method": "All-electron calculations in PySCF, spin-unrestricted, with scalar relativity (spin-free X2C), Gaussian nuclei, density fitting and no spin–orbit coupling. The basis is Dyall's uncontracted all-electron triple-zeta one, to which we added even-tempered diffuse functions, and d and f functions in its gaps. It has no counterpoise correction. Of the functionals, r²SCAN is the main one, and only ωB97M-V has a term for dispersion.", "search": "At each distance r²SCAN searched the spins and the numbers of filled σ, π, δ and φ orbitals, in the like double-zeta basis, with real orbitals and the symmetry C2v. It moved one electron at a time, tried the neighbouring distances' configurations and orbitals, and tried opposite spins on the two atoms. The other methods ranked up to twelve of its configurations within 2 eV of its lowest, in that basis. Its own lowest few and each of theirs were then run in the triple-zeta basis, where each method gives its lowest. They all start from r²SCAN's orbitals, so they can miss a state that it puts higher or lacks, as where Hartree–Fock would part the two spins further, or slide into another of the same symmetry. No solution's stability was tested, so one may be a saddle point, and too high. For each free atom, up to eight within 2 eV were run in every method. A d-block atom was also run from every high-spin filling of its s and d orbitals, and of their hybrids. Under about 100 eV, Hartree–Fock then made a like search of its own for the pair, and gives the lower of its two results. MP2 and CCSD(T) weren't run on that search's states.", "correlated_methods": "CCSD(T) is unrestricted MP2 in the triple-zeta basis, plus the difference between CCSD(T) and MP2 in the double-zeta one, without its highest empty orbitals. For the pair it's the lowest over the configurations that are lowest in r²SCAN, ωB97M-V or MP2. A run with an amplitude over 0.6 has broken down, and isn't counted, for the pair or for an atom. CCSD(T) also needs the same Hartree–Fock determinant in both bases. So under 100 eV it isn't given where a jump in the difference between their MP2 correlation energies suggests otherwise, as at about 0.2% of points. MP2 and CCSD(T) correlate all 17 electrons.", "formulas": "ZBL, Kr–C and Molière aren't calculations of this pair. They're the general screened Coulomb formulas that simulators of sputtering and implantation use, with the last two on Firsov's screening length, as in SDTrimSP's manual (Mutzke et al., report IPP 2019-02).", "numerical_checks": "A sample of 89 pairs was searched again, about twice as widely. Atoms with open d shells are the hardest to search, and there is one such atom in 39 of those pairs, and two in 14. Of the sample's 1845 distances, the second search was over 0.05 eV lower at 5 (at worst by 0.08 eV, for Mg–La at 2.2 Å, or 4% of its energy of 2.11 eV), and the first at 4 (at worst by 0.12 eV, for Br–Zr at 2 Å, or 7.1% of its energy of -1.67 eV). At 24 test geometries of 12 pairs, a much finer grid, exact integrals on the same density, and dropping fewer nearly dependent functions each moved r²SCAN's repulsion by at most 0.004 eV, and at most 0.7%.", "lab_check": "This sort of pair hasn't been checked against measurements, which we have only for pairs of noble gases. Pairs of noble gases missed our check against 26 curves of 14 pairs, which were fitted to the scattering of fast beams between 1954 and 1974, and mostly come from one review (Leonas, Sov. Phys. Usp. 15, 266 (1973)). At the middles of those curves, from 0.4 to 78 eV, r²SCAN's closest approach is off by a mean 5.4% (the mark was 5%, the signed mean is +3.7% and the worst 13%), CCSD(T)'s by 5.4% and the ZBL formula's by 9.7%. In its changes between pairs, of a mean 0.61 Å, r²SCAN is off by 21% (the mark was a third), with the right sign in 219 of the 222 over 0.1 Å.", "free_atoms_in_r²SCAN": {"Li": {"spin": 1, "highest_filled_level_eV": -3.26}, "Si": {"spin": 2, "highest_filled_level_eV": -4.9}}, "energies_eV": [{"distance_Å": 0.05, "r²SCAN": 8691.1, "LDA": 8691.0, "PBE0": 8691.6, "ωB97M-V": 8692.0, "Hartree–Fock": 8694.6, "MP2": 8691.8, "CCSD(T)": 8691.9, "ZBL": 8544.3, "Kr–C": 8893.9, "Molière": 8467.7}, {"distance_Å": 0.07, "r²SCAN": 5572.9, "LDA": 5571.7, "PBE0": 5573.3, "ωB97M-V": 5574.0, "Hartree–Fock": 5576.5, "MP2": 5573.7, "CCSD(T)": 5573.8, "ZBL": 5418.8, "Kr–C": 5685.6, "Molière": 5407.1}, {"distance_Å": 0.1, "r²SCAN": 3339.1, "LDA": 3337.5, "PBE0": 3339.4, "ωB97M-V": 3340.0, "Hartree–Fock": 3342.4, "MP2": 3339.6, "CCSD(T)": 3339.7, "ZBL": 3220.5, "Kr–C": 3407.7, "Molière": 3247.6}, {"distance_Å": 0.125, "r²SCAN": 2353.3, "LDA": 2351.6, "PBE0": 2353.4, "ωB97M-V": 2353.8, "Hartree–Fock": 2356.1, "MP2": 2353.4, "CCSD(T)": 2353.5, "ZBL": 2270.8, "Kr–C": 2417.2, "Molière": 2308.4}, {"distance_Å": 0.15, "r²SCAN": 1735.9, "LDA": 1734.1, "PBE0": 1735.8, "ωB97M-V": 1736.1, "Hartree–Fock": 1738.3, "MP2": 1735.8, "CCSD(T)": 1735.8, "ZBL": 1679.4, "Kr–C": 1798.8, "Molière": 1720.6}, {"distance_Å": 0.2, "r²SCAN": 1044.8, "LDA": 1042.7, "PBE0": 1044.6, "ωB97M-V": 1044.7, "Hartree–Fock": 1047.1, "MP2": 1044.5, "CCSD(T)": 1044.5, "ZBL": 1007.2, "Kr–C": 1095.0, "Molière": 1049.9}, {"distance_Å": 0.25, "r²SCAN": 697.3, "LDA": 694.7, "PBE0": 697.0, "ωB97M-V": 697.2, "Hartree–Fock": 699.9, "MP2": 697.2, "CCSD(T)": 697.1, "ZBL": 653.9, "Kr–C": 724.1, "Molière": 697.1}, {"distance_Å": 0.3, "r²SCAN": 500.1, "LDA": 497.2, "PBE0": 500.0, "ωB97M-V": 500.2, "Hartree–Fock": 503.7, "MP2": 500.8, "CCSD(T)": 500.6, "ZBL": 447.2, "Kr–C": 505.6, "Molière": 490.5}, {"distance_Å": 0.35, "r²SCAN": 370.4, "LDA": 367.6, "PBE0": 370.4, "ωB97M-V": 370.6, "Hartree–Fock": 374.5, "MP2": 371.6, "CCSD(T)": 371.5, "ZBL": 317.6, "Kr–C": 366.7, "Molière": 360.2}, {"distance_Å": 0.4, "r²SCAN": 276.4, "LDA": 273.9, "PBE0": 276.4, "ωB97M-V": 276.4, "Hartree–Fock": 279.6, "MP2": 277.3, "CCSD(T)": 277.1, "ZBL": 232.2, "Kr–C": 273.6, "Molière": 273.4}, {"distance_Å": 0.45, "r²SCAN": 207.1, "LDA": 205.0, "PBE0": 207.0, "ωB97M-V": 207.0, "Hartree–Fock": 209.7, "MP2": 207.6, "CCSD(T)": 207.5, "ZBL": 173.8, "Kr–C": 208.7, "Molière": 212.8}, {"distance_Å": 0.5, "r²SCAN": 156.1, "LDA": 154.2, "PBE0": 156.0, "ωB97M-V": 155.9, "Hartree–Fock": 158.3, "MP2": 156.4, "CCSD(T)": 156.2, "ZBL": 132.6, "Kr–C": 162.0, "Molière": 169.1}, {"distance_Å": 0.6, "r²SCAN": 90.74, "LDA": 89.27, "PBE0": 90.7, "ωB97M-V": 90.56, "Hartree–Fock": 92.51, "MP2": 90.91, "CCSD(T)": 90.75, "ZBL": 80.95, "Kr–C": 101.8, "Molière": 111.7}, {"distance_Å": 0.7, "r²SCAN": 54.92, "LDA": 53.66, "PBE0": 54.94, "ωB97M-V": 54.79, "Hartree–Fock": 56.52, "MP2": 55.1, "CCSD(T)": 54.95, "ZBL": 51.89, "Kr–C": 66.77, "Molière": 76.97}, {"distance_Å": 0.8, "r²SCAN": 34.85, "LDA": 33.72, "PBE0": 34.88, "ωB97M-V": 34.73, "Hartree–Fock": 36.36, "MP2": 35.06, "CCSD(T)": 34.92, "ZBL": 34.53, "Kr–C": 45.28, "Molière": 54.62}, {"distance_Å": 0.9, "r²SCAN": 23.21, "LDA": 22.19, "PBE0": 23.25, "ωB97M-V": 23.1, "Hartree–Fock": 24.67, "MP2": 23.45, "CCSD(T)": 23.31, "ZBL": 23.65, "Kr–C": 31.56, "Molière": 39.56}, {"distance_Å": 1.0, "r²SCAN": 16.13, "LDA": 15.19, "PBE0": 16.15, "ωB97M-V": 16.0, "Hartree–Fock": 17.54, "MP2": 16.39, "CCSD(T)": 16.24, "ZBL": 16.58, "Kr–C": 22.49, "Molière": 29.09}, {"distance_Å": 1.1, "r²SCAN": 11.55, "LDA": 10.68, "PBE0": 11.55, "ωB97M-V": 11.4, "Hartree–Fock": 12.9, "MP2": 11.81, "CCSD(T)": 11.65, "ZBL": 11.85, "Kr–C": 16.33, "Molière": 21.63}, {"distance_Å": 1.2, "r²SCAN": 8.38, "LDA": 7.569, "PBE0": 8.352, "ωB97M-V": 8.206, "Hartree–Fock": 9.672, "MP2": 8.619, "CCSD(T)": 8.455, "ZBL": 8.599, "Kr–C": 12.05, "Molière": 16.24}, {"distance_Å": 1.3, "r²SCAN": 6.072, "LDA": 5.305, "PBE0": 6.023, "ωB97M-V": 5.877, "Hartree–Fock": 7.309, "MP2": 6.283, "CCSD(T)": 6.107, "ZBL": 6.326, "Kr–C": 9.005, "Molière": 12.28}, {"distance_Å": 1.4, "r²SCAN": 4.295, "LDA": 3.618, "PBE0": 4.28, "ωB97M-V": 4.132, "Hartree–Fock": 5.163, "MP2": 4.468, "CCSD(T)": 4.336, "ZBL": 4.709, "Kr–C": 6.805, "Molière": 9.343}, {"distance_Å": 1.5, "r²SCAN": 2.529, "LDA": 2.148, "PBE0": 2.577, "ωB97M-V": 2.739, "Hartree–Fock": 3.37, "MP2": 2.668, "CCSD(T)": 2.671, "ZBL": 3.543, "Kr–C": 5.191, "Molière": 7.146}, {"distance_Å": 1.6, "r²SCAN": 1.159, "LDA": 0.825, "PBE0": 1.217, "ωB97M-V": 1.368, "Hartree–Fock": 1.978, "MP2": 1.283, "CCSD(T)": 1.296, "ZBL": 2.691, "Kr–C": 3.992, "Molière": 5.491}, {"distance_Å": 1.8, "r²SCAN": -0.625, "LDA": -0.867, "PBE0": -0.535, "ωB97M-V": -0.397, "Hartree–Fock": 0.153, "MP2": -0.501, "CCSD(T)": -0.476, "ZBL": 1.594, "Kr–C": 2.406, "Molière": 3.279}, {"distance_Å": 2.0, "r²SCAN": -1.523, "LDA": -1.695, "PBE0": -1.406, "ωB97M-V": -1.274, "Hartree–Fock": -0.78, "MP2": -1.386, "CCSD(T)": -1.357, "ZBL": 0.975, "Kr–C": 1.479, "Molière": 1.982}], "closest_approach": {"about": "The turning point of a head-on collision with that energy in the centre-of-mass frame, by interpolating each method's energies.", "values": [{"energy_eV": 1, "distance_Å": {"r²SCAN": 1.614, "LDA": 1.585, "PBE0": 1.619, "ωB97M-V": 1.632, "Hartree–Fock": 1.691, "MP2": 1.624, "CCSD(T)": 1.626, "ZBL": 1.989, "Kr–C": 2.166, "Molière": 2.278}, "formulas'_errors_in_%_of_r²SCAN's_distance": {"ZBL": 23.3, "Kr–C": 34.2, "Molière": 41.2}, "of_the_methods_but_Hartree–Fock": {"spread_in_%_of_r²SCAN's_distance": 2.9, "against_ZBL": "all stop the atoms closer together"}}, {"energy_eV": 3, "distance_Å": {"r²SCAN": 1.471, "LDA": 1.441, "PBE0": 1.473, "ωB97M-V": 1.481, "Hartree–Fock": 1.524, "MP2": 1.48, "CCSD(T)": 1.479, "ZBL": 1.56, "Kr–C": 1.712, "Molière": 1.835}, "formulas'_errors_in_%_of_r²SCAN's_distance": {"ZBL": 6.0, "Kr–C": 16.3, "Molière": 24.7}, "of_the_methods_but_Hartree–Fock": {"spread_in_%_of_r²SCAN's_distance": 2.7, "against_ZBL": "all stop the atoms closer together"}}, {"energy_eV": 10, "distance_Å": {"r²SCAN": 1.145, "LDA": 1.119, "PBE0": 1.144, "ωB97M-V": 1.14, "Hartree–Fock": 1.188, "MP2": 1.153, "CCSD(T)": 1.148, "ZBL": 1.152, "Kr–C": 1.264, "Molière": 1.375}, "formulas'_errors_in_%_of_r²SCAN's_distance": {"ZBL": 0.7, "Kr–C": 10.4, "Molière": 20.1}, "of_the_methods_but_Hartree–Fock": {"spread_in_%_of_r²SCAN's_distance": 2.9, "against_ZBL": "they disagree on the sign"}}, {"energy_eV": 30, "distance_Å": {"r²SCAN": 0.836, "LDA": 0.827, "PBE0": 0.836, "ωB97M-V": 0.835, "Hartree–Fock": 0.848, "MP2": 0.837, "CCSD(T)": 0.836, "ZBL": 0.836, "Kr–C": 0.915, "Molière": 0.99}, "formulas'_errors_in_%_of_r²SCAN's_distance": {"ZBL": 0.1, "Kr–C": 9.5, "Molière": 18.4}, "of_the_methods_but_Hartree–Fock": {"spread_in_%_of_r²SCAN's_distance": 1.3, "against_ZBL": "they disagree on the sign"}}, {"energy_eV": 100, "distance_Å": {"r²SCAN": 0.581, "LDA": 0.579, "PBE0": 0.581, "ωB97M-V": 0.581, "Hartree–Fock": 0.585, "MP2": 0.582, "CCSD(T)": 0.581, "ZBL": 0.556, "Kr–C": 0.604, "Molière": 0.629}, "formulas'_errors_in_%_of_r²SCAN's_distance": {"ZBL": -4.4, "Kr–C": 3.9, "Molière": 8.1}, "of_the_methods_but_Hartree–Fock": {"spread_in_%_of_r²SCAN's_distance": 0.6, "against_ZBL": "all stop the atoms farther apart"}}, {"energy_eV": 300, "distance_Å": {"r²SCAN": 0.3859, "LDA": 0.3844, "PBE0": 0.3859, "ωB97M-V": 0.3859, "Hartree–Fock": 0.3879, "MP2": 0.3865, "CCSD(T)": 0.3864, "ZBL": 0.3588, "Kr–C": 0.3838, "Molière": 0.3826}, "formulas'_errors_in_%_of_r²SCAN's_distance": {"ZBL": -7.0, "Kr–C": -0.5, "Molière": -0.9}, "of_the_methods_but_Hartree–Fock": {"spread_in_%_of_r²SCAN's_distance": 0.5, "against_ZBL": "all stop the atoms farther apart"}}, {"energy_eV": 1000, "distance_Å": {"r²SCAN": 0.205, "LDA": 0.2047, "PBE0": 0.2049, "ωB97M-V": 0.2049, "Hartree–Fock": 0.2052, "MP2": 0.2049, "CCSD(T)": 0.2049, "ZBL": 0.2008, "Kr–C": 0.2103, "Molière": 0.2055}, "formulas'_errors_in_%_of_r²SCAN's_distance": {"ZBL": -2.0, "Kr–C": 2.6, "Molière": 0.3}, "of_the_methods_but_Hartree–Fock": {"spread_in_%_of_r²SCAN's_distance": 0.1, "against_ZBL": "all stop the atoms farther apart"}}, {"energy_eV": 3000, "distance_Å": {"r²SCAN": 0.1073, "LDA": 0.1072, "PBE0": 0.1073, "ωB97M-V": 0.1073, "Hartree–Fock": 0.1073, "MP2": 0.1073, "CCSD(T)": 0.1073, "ZBL": 0.1047, "Kr–C": 0.1088, "Molière": 0.1054}, "formulas'_errors_in_%_of_r²SCAN's_distance": {"ZBL": -2.4, "Kr–C": 1.4, "Molière": -1.7}, "of_the_methods_but_Hartree–Fock": {"spread_in_%_of_r²SCAN's_distance": 0.1, "against_ZBL": "all stop the atoms farther apart"}}]}, "momentum_transfer_cross_section": {"about": "The classical scattering integral of 1 − cos θ over the impact area, at that energy in the centre-of-mass frame, by our own quadrature. A calculated curve counts only where it's positive, so the pair's attraction is left out. The nuclear stopping is the energy that the moving atom loses to one at rest, integrated over the impact area, and so is that area times half its loss in a head-on collision. It's for the elements' mean masses, and leaves out electronic stopping.", "values": [{"energy_eV": 100, "area_Å²": {"r²SCAN": 1.36, "LDA": 1.34, "PBE0": 1.36, "ωB97M-V": 1.36, "Hartree–Fock": 1.38, "MP2": 1.36, "CCSD(T)": 1.36, "ZBL": 1.29, "Kr–C": 1.53, "Molière": 1.73}, "formulas'_errors_in_%_of_r²SCAN's_area": {"ZBL": -5.3, "Kr–C": 12.7, "Molière": 27.3}, "nuclear_stopping": {"Li on Si": {"energy_in_the_laboratory_eV": 125, "eV_Å²": {"r²SCAN": 53.8, "ZBL": 51.0}}, "Si on Li": {"energy_in_the_laboratory_eV": 505, "eV_Å²": {"r²SCAN": 218.0, "ZBL": 206.0}}}}, {"energy_eV": 300, "area_Å²": {"r²SCAN": 0.65, "LDA": 0.644, "PBE0": 0.649, "ωB97M-V": 0.649, "Hartree–Fock": 0.656, "MP2": 0.651, "CCSD(T)": 0.65, "ZBL": 0.571, "Kr–C": 0.665, "Molière": 0.692}, "formulas'_errors_in_%_of_r²SCAN's_area": {"ZBL": -12.1, "Kr–C": 2.4, "Molière": 6.5}, "nuclear_stopping": {"Li on Si": {"energy_in_the_laboratory_eV": 374, "eV_Å²": {"r²SCAN": 77.2, "ZBL": 67.9}}, "Si on Li": {"energy_in_the_laboratory_eV": 1514, "eV_Å²": {"r²SCAN": 312.0, "ZBL": 275.0}}}}, {"energy_eV": 1000, "area_Å²": {"r²SCAN": 0.219, "LDA": 0.218, "PBE0": 0.219, "ωB97M-V": 0.219, "Hartree–Fock": 0.22, "MP2": 0.219, "CCSD(T)": 0.219, "ZBL": 0.199, "Kr–C": 0.223, "Molière": 0.217}, "formulas'_errors_in_%_of_r²SCAN's_area": {"ZBL": -9.0, "Kr–C": 2.0, "Molière": -0.6}, "nuclear_stopping": {"Li on Si": {"energy_in_the_laboratory_eV": 1247, "eV_Å²": {"r²SCAN": 86.7, "ZBL": 78.9}}, "Si on Li": {"energy_in_the_laboratory_eV": 5047, "eV_Å²": {"r²SCAN": 351.0, "ZBL": 319.0}}}}, {"energy_eV": 3000, "area_Å²": {"r²SCAN": 0.0659, "LDA": 0.0657, "PBE0": 0.0659, "ωB97M-V": 0.0659, "Hartree–Fock": 0.066, "MP2": 0.0659, "CCSD(T)": 0.0659, "ZBL": 0.0625, "Kr–C": 0.0682, "Molière": 0.0649}, "formulas'_errors_in_%_of_r²SCAN's_area": {"ZBL": -5.2, "Kr–C": 3.5, "Molière": -1.5}, "nuclear_stopping": {"Li on Si": {"energy_in_the_laboratory_eV": 3741, "eV_Å²": {"r²SCAN": 78.3, "ZBL": 74.3}}, "Si on Li": {"energy_in_the_laboratory_eV": 15140, "eV_Å²": {"r²SCAN": 317.0, "ZBL": 301.0}}}}]}, "electronic_states": {"about": "In r²SCAN. The screening is the energy as a share of the bare nuclei's repulsion. The spin is the excess of electrons with one spin over those with the other, or 2S. Where S² is well over S(S + 1), the determinant mixes several spin states, and its spin needn't be the true ground state's. Other methods' spins are given where their lowest configuration's differs. A dipole is positive if the second atom's end is. The next configuration's energy is over the lowest's, and is given only where one that was run lies within 1 eV. It has to differ in its numbers of σ, π, δ or φ electrons, or of doubly filled orbitals.", "values": [{"distance_Å": 0.05, "screening": 0.719, "electrons": "10 σ, 7 π", "spin": 1, "S²": 0.76, "highest_filled_level_eV": -8.18, "dipole_D": -0.43, "starts_tried": 5}, {"distance_Å": 0.07, "screening": 0.645, "electrons": "10 σ, 7 π", "spin": 1, "S²": 0.76, "highest_filled_level_eV": -7.92, "dipole_D": -0.77, "starts_tried": 5}, {"distance_Å": 0.1, "screening": 0.552, "electrons": "10 σ, 7 π", "spin": 1, "S²": 0.76, "highest_filled_level_eV": -7.64, "dipole_D": -1.21, "starts_tried": 6}, {"distance_Å": 0.125, "screening": 0.486, "electrons": "10 σ, 7 π", "spin": 1, "S²": 0.76, "highest_filled_level_eV": -7.52, "dipole_D": -1.45, "starts_tried": 6}, {"distance_Å": 0.15, "screening": 0.431, "electrons": "10 σ, 7 π", "spin": 1, "S²": 0.76, "highest_filled_level_eV": -7.46, "dipole_D": -1.57, "starts_tried": 6}, {"distance_Å": 0.2, "screening": 0.346, "electrons": "10 σ, 7 π", "spin": 1, "S²": 0.76, "highest_filled_level_eV": -7.41, "dipole_D": -1.54, "starts_tried": 6}, {"distance_Å": 0.25, "screening": 0.288, "electrons": "10 σ, 7 π", "spin": 1, "S²": 0.76, "highest_filled_level_eV": -7.28, "dipole_D": -1.19, "starts_tried": 6}, {"distance_Å": 0.3, "screening": 0.248, "electrons": "10 σ, 7 π", "spin": 1, "S²": 0.78, "highest_filled_level_eV": -6.7, "dipole_D": -0.55, "starts_tried": 7}, {"distance_Å": 0.35, "screening": 0.214, "electrons": "10 σ, 7 π", "spin": 1, "S²": 0.78, "highest_filled_level_eV": -5.85, "dipole_D": -0.06, "next_configuration_eV": 0.53, "starts_tried": 9}, {"distance_Å": 0.4, "screening": 0.183, "electrons": "10 σ, 7 π", "spin": 1, "S²": 0.78, "highest_filled_level_eV": -5.45, "dipole_D": 0.1, "spin_in_other_methods": {"Hartree–Fock": 3}, "next_configuration_eV": 0.1, "starts_tried": 9}, {"distance_Å": 0.45, "screening": 0.154, "electrons": "10 σ, 7 π", "spin": 1, "S²": 0.78, "highest_filled_level_eV": -5.33, "dipole_D": 0.1, "spin_in_other_methods": {"Hartree–Fock": 3}, "next_configuration_eV": 0.2, "starts_tried": 9}, {"distance_Å": 0.5, "screening": 0.129, "electrons": "10 σ, 7 π", "spin": 1, "S²": 0.78, "highest_filled_level_eV": -5.29, "dipole_D": 0.01, "next_configuration_eV": 0.42, "starts_tried": 9}, {"distance_Å": 0.6, "screening": 0.09, "electrons": "10 σ, 7 π", "spin": 1, "S²": 0.78, "highest_filled_level_eV": -5.3, "dipole_D": -0.29, "next_configuration_eV": 0.88, "starts_tried": 9}, {"distance_Å": 0.7, "screening": 0.0636, "electrons": "10 σ, 7 π", "spin": 1, "S²": 0.78, "highest_filled_level_eV": -5.28, "dipole_D": -0.63, "starts_tried": 9}, {"distance_Å": 0.8, "screening": 0.0461, "electrons": "10 σ, 7 π", "spin": 1, "S²": 0.78, "highest_filled_level_eV": -5.21, "dipole_D": -0.94, "starts_tried": 8}, {"distance_Å": 0.9, "screening": 0.0345, "electrons": "10 σ, 7 π", "spin": 1, "S²": 0.78, "highest_filled_level_eV": -5.07, "dipole_D": -1.18, "starts_tried": 8}, {"distance_Å": 1.0, "screening": 0.0267, "electrons": "10 σ, 7 π", "spin": 1, "S²": 0.78, "highest_filled_level_eV": -4.9, "dipole_D": -1.36, "starts_tried": 9}, {"distance_Å": 1.1, "screening": 0.021, "electrons": "10 σ, 7 π", "spin": 1, "S²": 0.78, "highest_filled_level_eV": -4.7, "dipole_D": -1.48, "starts_tried": 9}, {"distance_Å": 1.2, "screening": 0.0166, "electrons": "10 σ, 7 π", "spin": 1, "S²": 0.77, "highest_filled_level_eV": -4.5, "dipole_D": -1.59, "next_configuration_eV": 0.88, "starts_tried": 9}, {"distance_Å": 1.3, "screening": 0.0131, "electrons": "10 σ, 7 π", "spin": 1, "S²": 0.77, "highest_filled_level_eV": -4.32, "dipole_D": -1.72, "next_configuration_eV": 0.44, "starts_tried": 9}, {"distance_Å": 1.4, "screening": 0.00994, "electrons": "11 σ, 6 π", "spin": 3, "S²": 3.75, "highest_filled_level_eV": -3.96, "dipole_D": -3.2, "spin_in_other_methods": {"LDA": 1, "PBE0": 1, "ωB97M-V": 1, "CCSD(T)": 1}, "next_configuration_eV": 0.05, "starts_tried": 10}, {"distance_Å": 1.5, "screening": 0.00627, "electrons": "11 σ, 6 π", "spin": 3, "S²": 3.75, "highest_filled_level_eV": -4.15, "dipole_D": -3.61, "next_configuration_eV": 0.52, "starts_tried": 11}, {"distance_Å": 1.6, "screening": 0.00307, "electrons": "11 σ, 6 π", "spin": 3, "S²": 3.75, "highest_filled_level_eV": -4.33, "dipole_D": -3.9, "next_configuration_eV": 0.93, "starts_tried": 12}, {"distance_Å": 1.8, "screening": -0.00186, "electrons": "11 σ, 6 π", "spin": 3, "S²": 3.75, "highest_filled_level_eV": -4.59, "dipole_D": -4.41, "starts_tried": 12}, {"distance_Å": 2.0, "screening": -0.00504, "electrons": "11 σ, 6 π", "spin": 3, "S²": 3.75, "highest_filled_level_eV": -4.35, "dipole_D": -4.96, "starts_tried": 12}]}, "convergence_with_the_basis": [{"distance_Å": 0.1, "r²SCAN_eV": {"double_zeta": 3345.6, "triple_zeta": 3339.1, "quadruple_zeta": 3338.5}, "triple_over_quadruple_in_%": 0.0}, {"distance_Å": 0.4, "r²SCAN_eV": {"double_zeta": 277.2, "triple_zeta": 276.4, "quadruple_zeta": 276.4}, "triple_over_quadruple_in_%": 0.0}, {"distance_Å": 0.8, "r²SCAN_eV": {"double_zeta": 35.08, "triple_zeta": 34.85, "quadruple_zeta": 34.84}, "triple_over_quadruple_in_%": 0.0}, {"distance_Å": 1.5, "r²SCAN_eV": {"double_zeta": 2.608, "triple_zeta": 2.529, "quadruple_zeta": 2.527}, "triple_over_quadruple_in_%": 0.1}], "against_VASP": {"about": "How close VASP's PAW files can come. These are other runs than those above: r²SCAN without spin and with Fermi smearing of 0.3 eV, for the pair and its atoms, so that both codes treat spin and occupations alike. The values are free energies. VASP had its PBE-made files, a cubic box of 11 Å and the stated cutoff. Its error is against PySCF with all electrons, and includes those of its frozen cores, its overlapping spheres, its cutoff and its box, and that of PySCF's basis. The box's reached 3.5% in tests with Cs, at 3 eV. VASP's error is given as a percentage only where the all-electron repulsion is over 3 eV. A null is a run that didn't converge or finish, as VASP's may not where its spheres overlap far.", "values": [{"distance_Å": 0.4, "all_electrons_eV": 276.2, "VASP_eV": {"Li and Si at 400 eV": 82.06, "Li_sv and Si at 500 eV": 62.34, "Li_AE_GW and Si_sv_GW at 900 eV": 351.7}, "error_in_%": {"Li and Si at 400 eV": -70.3, "Li_sv and Si at 500 eV": -77.4, "Li_AE_GW and Si_sv_GW at 900 eV": 27.3}}, {"distance_Å": 0.45, "all_electrons_eV": 206.9, "VASP_eV": {"Li and Si at 400 eV": 67.89, "Li_sv and Si at 500 eV": 10.89, "Li_AE_GW and Si_sv_GW at 900 eV": 254.1}, "error_in_%": {"Li and Si at 400 eV": -67.2, "Li_sv and Si at 500 eV": -94.7, "Li_AE_GW and Si_sv_GW at 900 eV": 22.8}}, {"distance_Å": 0.5, "all_electrons_eV": 155.9, "VASP_eV": {"Li and Si at 400 eV": 56.94, "Li_sv and Si at 500 eV": -24.79, "Li_AE_GW and Si_sv_GW at 900 eV": 187.1}, "error_in_%": {"Li and Si at 400 eV": -63.5, "Li_sv and Si at 500 eV": -115.9, "Li_AE_GW and Si_sv_GW at 900 eV": 20.0}}, {"distance_Å": 0.6, "all_electrons_eV": 90.58, "VASP_eV": {"Li and Si at 400 eV": 41.5, "Li_sv and Si at 500 eV": -57.48, "Li_AE_GW and Si_sv_GW at 900 eV": 106.6}, "error_in_%": {"Li and Si at 400 eV": -54.2, "Li_sv and Si at 500 eV": -163.5, "Li_AE_GW and Si_sv_GW at 900 eV": 17.7}}, {"distance_Å": 0.7, "all_electrons_eV": 54.78, "VASP_eV": {"Li and Si at 400 eV": 31.37, "Li_sv and Si at 500 eV": -52.51, "Li_AE_GW and Si_sv_GW at 900 eV": 64.94}, "error_in_%": {"Li and Si at 400 eV": -42.7, "Li_sv and Si at 500 eV": -195.9, "Li_AE_GW and Si_sv_GW at 900 eV": 18.5}}, {"distance_Å": 0.8, "all_electrons_eV": 34.71, "VASP_eV": {"Li and Si at 400 eV": 24.21, "Li_sv and Si at 500 eV": -30.9, "Li_AE_GW and Si_sv_GW at 900 eV": 41.19}, "error_in_%": {"Li and Si at 400 eV": -30.2, "Li_sv and Si at 500 eV": -189.0, "Li_AE_GW and Si_sv_GW at 900 eV": 18.7}}, {"distance_Å": 0.9, "all_electrons_eV": 23.06, "VASP_eV": {"Li and Si at 400 eV": 18.78, "Li_sv and Si at 500 eV": -9.459, "Li_AE_GW and Si_sv_GW at 900 eV": 26.4}, "error_in_%": {"Li and Si at 400 eV": -18.6, "Li_sv and Si at 500 eV": -141.0, "Li_AE_GW and Si_sv_GW at 900 eV": 14.5}}, {"distance_Å": 1.0, "all_electrons_eV": 15.96, "VASP_eV": {"Li and Si at 400 eV": 14.45, "Li_sv and Si at 500 eV": 3.39, "Li_AE_GW and Si_sv_GW at 900 eV": 17.33}, "error_in_%": {"Li and Si at 400 eV": -9.4, "Li_sv and Si at 500 eV": -78.8, "Li_AE_GW and Si_sv_GW at 900 eV": 8.6}}, {"distance_Å": 1.1, "all_electrons_eV": 11.35, "VASP_eV": {"Li and Si at 400 eV": 10.96, "Li_sv and Si at 500 eV": 8.0, "Li_AE_GW and Si_sv_GW at 900 eV": 11.82}, "error_in_%": {"Li and Si at 400 eV": -3.4, "Li_sv and Si at 500 eV": -29.5, "Li_AE_GW and Si_sv_GW at 900 eV": 4.1}}, {"distance_Å": 1.2, "all_electrons_eV": 8.159, "VASP_eV": {"Li and Si at 400 eV": 8.148, "Li_sv and Si at 500 eV": 7.58, "Li_AE_GW and Si_sv_GW at 900 eV": 8.305}, "error_in_%": {"Li and Si at 400 eV": -0.1, "Li_sv and Si at 500 eV": -7.1, "Li_AE_GW and Si_sv_GW at 900 eV": 1.8}}, {"distance_Å": 1.3, "all_electrons_eV": 5.825, "VASP_eV": {"Li and Si at 400 eV": 5.912, "Li_sv and Si at 500 eV": 5.732, "Li_AE_GW and Si_sv_GW at 900 eV": 5.877}, "error_in_%": {"Li and Si at 400 eV": 1.5, "Li_sv and Si at 500 eV": -1.6, "Li_AE_GW and Si_sv_GW at 900 eV": 0.9}}, {"distance_Å": 1.4, "all_electrons_eV": 4.064, "VASP_eV": {"Li and Si at 400 eV": 4.158, "Li_sv and Si at 500 eV": 4.069, "Li_AE_GW and Si_sv_GW at 900 eV": 4.096}, "error_in_%": {"Li and Si at 400 eV": 2.3, "Li_sv and Si at 500 eV": 0.1, "Li_AE_GW and Si_sv_GW at 900 eV": 0.8}}, {"distance_Å": 1.5, "all_electrons_eV": 2.697, "VASP_eV": {"Li and Si at 400 eV": 2.774, "Li_sv and Si at 500 eV": 2.726, "Li_AE_GW and Si_sv_GW at 900 eV": 2.72}}, {"distance_Å": 1.6, "all_electrons_eV": 1.591, "VASP_eV": {"Li and Si at 400 eV": 1.648, "Li_sv and Si at 500 eV": 1.624, "Li_AE_GW and Si_sv_GW at 900 eV": 1.609}}]}, "run_times": ["a free atom's levels in PySCF, in r²SCAN and then Hartree–Fock, to choose its frozen core, 2 runs (1 atoms): 2 to 3 s each on 16 vCPUs (AMD EPYC).", "all-electron runs of a free atom in PySCF: a search of its configurations in r²SCAN, and then LDA, PBE0, ωB97M-V, Hartree–Fock, MP2 and CCSD(T), 2 runs (1 atoms): 7 to 12 s each on 16 vCPUs (AMD EPYC).", "all-electron runs of the pair at each distance in PySCF: a search of its configurations in r²SCAN, and then LDA, PBE0, ωB97M-V, Hartree–Fock, MP2 and CCSD(T) (2 atoms): 505 s on 16 vCPUs (Intel Xeon).", "a search of the pair's configurations, in all-electron Hartree–Fock in PySCF (2 atoms): 35 s on 16 vCPUs (AMD EPYC).", "all-electron r²SCAN single points without spin in PySCF, of the pair and its atoms (2 atoms): 22 s on 16 vCPUs (AMD EPYC)."]}